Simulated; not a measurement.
{"formula": "K5HBr4", "space_group": "I4/mmm", "property": "relaxed structure and formation energy", "method": {"name": "r²SCAN+rVV10", "program": "dft"}, "notes": ["A learned potential took the relaxation's first steps, and DFT finished it. No distortion of lower symmetry was looked for, except any that an order of spins or orbitals brings, so the crystal may be unstable against one.", "The hull is built from a list of measured and predicted phases of these elements, in the same method. Most of those were relaxed by a learned potential and then loosely by DFT, which in a few left the potential's cell as it was.", "A label such as K1 counts that element's sites, in the structure's order.", "The formation energy is relative to bcc K, H₂ molecules and solid Br₂.", "Our list of phases has no other structure of this formula, so none was compared.", "The gap in r²SCAN+rVV10 is typically 20 to 30% too narrow, by our tests."], "structure": {"cell": {"a": 4.572, "c": 31.931}, "sites": [["K", "2a", 0, 0, 0], ["K", "4e", 0, 0, 0.2001], ["K", "4e", 0, 0, 0.4073], ["H", "2b", 0, 0, 0.5], ["Br", "4e", 0, 0, 0.0987], ["Br", "4e", 0, 0, 0.3027]], "relaxed_in": "r²SCAN+rVV10", "before_relaxation": {"source": "a calculated one from the Alexandria database", "space_group": "I4/mmm", "cell": {"a": 4.665, "c": 32.543}, "sites": [["K", "2a", 0, 0, 0], ["K", "4e", 0, 0, 0.1996], ["K", "4e", 0, 0, 0.4082], ["H", "2b", 0, 0, 0.5], ["Br", "4e", 0, 0, 0.0976], ["Br", "4e", 0, 0, 0.3027]]}}, "values": {"formation_energy_eV_per_atom": -1.618, "energy_above_hull_meV_per_atom": 27, "cohesive_energy_eV_per_atom": 2.91, "band_gap_eV": 3.74, "gap_is_direct": false, "least_direct_gap_eV": 4.12, "density_g_per_cm3": 2.57, "volume_Å3_per_atom": 33.37, "magnetic_order": "none", "dimensions_of_bonding": 3, "is_polar": false, "nearest_neighbours_Å": {"K–H": 2.96, "K–Br": 3.15}, "neighbours": {"K1": "2 Br at 3.15 Å (Br–K–Br 180°) and 4 H at 3.23 Å [KBr₂H₄ octahedron]", "K2": "6 Br (4 at 3.23, 1 at 3.24 and 1 at 3.28 Å) [KBr₆ octahedron]", "K3": "1 H at 2.96 Å and 5 Br (4 at 3.24 and 1 at 3.34 Å) [KHBr₅ octahedron, uneven bonds, angles 87 to 93°]", "H": "6 K (2 at 2.96 and 4 at 3.23 Å)", "Br1": "6 K (1 at 3.15 and 5 at 3.24 Å)", "Br2": "6 K (4 at 3.23, 1 at 3.28 and 1 at 3.34 Å)"}, "lowest_mixture_of_other_formulas": [{"formula": "KBr", "space_group": "Fm-3m", "share_of_atoms": 0.8, "formation_energy_eV_per_atom": -1.979, "structure_is_from": "the Materials Project"}, {"formula": "KH", "space_group": "Fm-3m", "share_of_atoms": 0.2, "formation_energy_eV_per_atom": -0.309, "structure_is_from": "the Materials Project"}], "energy_above_that_mixture_meV_per_atom": 27}, "notes_on_the_results": {"notes": ["The relaxed crystal is itself among the listed phases, one from Alexandria.", "No moments survive from a start with parallel spins.", "The band gap is indirect, from the zone-boundary point k = (0.5, 0.5, 0.5) to the zone-boundary point k = (0, 0, 1). The least direct gap lies at the zone-boundary point k = (0.5, 0, 0.5). Here k is in the reciprocal axes of the conventional cell."], "on_the_method": {"known_error": "On compounds with a large volume per atom in our tests, it missed measured formation enthalpies by 0.06 eV per atom and volumes by 1.7% on average. Its competing phases and elements may have used any of our builds. Put on one zero, their energies agreed within 0.13 meV per atom in nine of ten, but about one magnetic run in fifty ended in another state."}}, "run_times": {"relaxation_and_ground_state": ["The learned potential PET-MAD, first guess at the structure, which DFT may not use (10 atoms): 19 s on 4 vCPUs (AMD EPYC).", "r²SCAN+rVV10 single point (10 atoms, 25 k-points, spin-polarised): 9 s on 4 vCPUs (Intel Xeon).", "r²SCAN+rVV10 relaxation (10 atoms, 25 k-points, 5 steps): 17 s on 4 vCPUs (Intel Xeon).", "r²SCAN+rVV10 relaxation (10 atoms, 128 k-points, 2 steps): 6 s on 16 vCPUs (Intel Xeon).", "r²SCAN+rVV10 single point with band energies (10 atoms, 25 k-points, bands at 49 k-points): 9 s on 16 vCPUs (Intel Xeon).", "r²SCAN+rVV10 single point with band energies, 2 runs (10 atoms, 25 k-points): 7 s (bands at 11 k-points) and 21 s (bands at 40 k-points) on 4 vCPUs (Intel Xeon).", "Together these used 8.9 vCPU-minutes."]}}